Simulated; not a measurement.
{"formula": "LiAc2PtO6", "space_group": "P2_1/c", "property": "electric field gradients and quadrupole couplings", "method": {"name": "r²SCAN", "program": "dft", "known_error": "In our tests on 74 crystals, none a known magnet or with a U, 83 quadrupole couplings lay typically 10% from the measured ones, but small ones can be far off, and in four salts with nearly degenerate d orbitals Fe's Mössbauer splittings were mostly 1.6 to 3 times too large."}, "notes": ["The gradients are for atoms at rest. Vzz is the tensor's principal value of largest size. A coupling is the size of eQVzz/h, for the isotope's tabulated quadrupole moment Q (Stone, IAEA, INDC(NDS)-0833, 2021). A site's number counts its element's sites in the structure's order.", "Spin–orbit coupling is left out, which can move the gradients at and beside Pt. In our tests it moved some heavy elements' by next to nothing, and Bi's in Bi₂Se₃ by over half.", "We haven't compared a gradient at Ac with measurement, so the known error doesn't cover it.", "The gradients are those of the magnetic state, whose order, uneven filling of the orbitals or slight distortion can give a site a gradient or an asymmetry that the structure's symmetry forbids. Where it makes a site's atoms differ, the largest is given. An NQR line leaves out the hyperfine field of that order, which would split it.", "The remaining notes are on the crystal's structure and ground state.", "Without a U, r²SCAN can turn an insulating oxide or halide with moments into a metal.", "The magnetic orders were compared without spin–orbit coupling, which is strong on Pt, and can change which is lowest.", "r²SCAN can give a metal moments that are too large, or that the real one lacks, and can choose the wrong order."], "caution": "Some of these results are doubtful; see the notes after them.", "values": {"sites": {"Li": {"Vzz_1e21_V_per_m2": 0.05, "asymmetry": 0.72, "Vzz_axis": "at 58° to its shortest bond (to O)", "isotope": "7Li", "quadrupole_coupling_size_MHz": 0.049, "highest_NQR_line_MHz": 0.027}, "Pt": {"Vzz_1e21_V_per_m2": null}, "Ac": {"Vzz_1e21_V_per_m2": -11.9, "asymmetry": 0.47}, "O1": {"Vzz_1e21_V_per_m2": 9.73, "asymmetry": 0.02, "isotope": "17O", "quadrupole_coupling_size_MHz": 6.02, "highest_NQR_line_MHz": 1.81}, "O2": {"Vzz_1e21_V_per_m2": 9.57, "asymmetry": 0.14, "isotope": "17O", "quadrupole_coupling_size_MHz": 5.92, "highest_NQR_line_MHz": 1.77}, "O3": {"Vzz_1e21_V_per_m2": 9.69, "asymmetry": 0.07, "isotope": "17O", "quadrupole_coupling_size_MHz": 6.0, "highest_NQR_line_MHz": 1.8}}}, "structure": {"cell": {"a": 5.709, "b": 5.607, "c": 9.785, "beta": 125.68}, "sites": [["Li", "2a", 0, 0, 0], ["Pt", "2d", 0.5, 0, 0.5], ["Ac", "4e", 0.2472, 0.0096, 0.7489], ["O", "4e", 0.2141, 0.2341, 0.4699], ["O", "4e", 0.2373, 0.7433, 0.4706], ["O", "4e", 0.3102, 0.0017, 0.2549]], "relaxed_in": "r²SCAN", "starting_structure": "a calculated one from the Alexandria database"}, "ground_state": {"method": "r²SCAN", "program": "dft", "energy_above_hull_meV_per_atom": 0, "magnetic_order": "ferromagnetic"}, "notes_on_the_results": {"notes": ["In 10²¹ V/m², Vzz comes out as +6.08 (asymmetry 0.70) at Pt. That isn't given as a value, since it's what is left of large parts that cancel, on which our codes have disagreed.", "At Ac, O1, O2 and O3, a coarser mesh of k-points may change the gradient by up to a quarter, or by 0.04 × 10²¹ V/m² where it is small.", "The remaining notes are on the crystal's structure and ground state.", "Spin–orbit coupling takes the ground state's largest spin moment from 0.33 to 0.22 μB."]}, "run_times": {"this_property": ["r²SCAN single point with electric field gradients, 2 runs (20 atoms, spin-polarised): 99 s (350 k-points) and 3.7 min (756 k-points) on 16 vCPUs (Intel Xeon)."]}}